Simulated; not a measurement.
{"formula": "GaN", "space_group": "P6_3mc", "property": "the formation energy and the cohesive energy", "method": {"name": "the RPA on formation and cohesion, starting from the crystal as relaxed in r²SCAN", "program": "VASP 6.6.1", "as_run": ["VASP calculated the energy by the RPA, with exact exchange, on r²SCAN's orbitals, for the structure that r²SCAN relaxed, and moved no atom."], "by_quantity": ["formation energy, cohesive energy: RPA"], "in_general": "Exact exchange plus correlation in the random-phase approximation (RPA), on r²SCAN's orbitals, for the relaxed crystal, its elements and most free atoms, without vibrations. It takes metals and magnets. In our tests it missed 41 measured formation enthalpies by 0.05 eV per atom on average, and r²SCAN by 0.07. Twelve light insulators' cohesive energies were 0.1 to 0.4 eV per atom below the measurements in Goldzak et al. (2022). VASP gives the exchange and correlation energies. In a second check, our DFT code repeats them for the crystal and most elements, but no free atom. Our own scripts combine and extrapolate runs with several cutoffs, k-meshes, boxes and frozen cores.", "caveats": ["The error is judged from the changes with the k-mesh and from tests against a second program. The cohesive energy's error also has an allowance for the free atoms, which is largest, and partly a guess, for an open d shell. Both errors leave out the RPA's own error.", "The RPA's orbitals, r²SCAN's and not PBEsol's, were chosen here partly because they matched measured energies and volumes slightly better, in tests that may have included this crystal."]}, "notes": ["VASP calculated the energy by the RPA, with exact exchange, on r²SCAN's orbitals, for the structure that r²SCAN relaxed, and moved no atom.", "The error is judged from the changes with the k-mesh and from tests against a second program. The cohesive energy's error also has an allowance for the free atoms, which is largest, and partly a guess, for an open d shell. Both errors leave out the RPA's own error. Between two forms of one formula the elements cancel, which usually leaves an error of 0.01 to 0.025 eV per atom. The calculations went as far as 64 k-points for GaN."], "values": {"formation_energy_by_the_RPA_in_eV_per_atom": -0.64, "cohesive_energy_by_the_RPA_in_eV_per_atom": 4.38}, "structure": {"cell": {"a": 3.183, "c": 5.183}, "sites": [["Ga", "2b", "1/3", "2/3", 0], ["N", "2b", "1/3", "2/3", 0.3769]], "relaxed_in": "r²SCAN", "starting_structure": "a calculated one from the Materials Project"}, "notes_on_the_results": {"notes": ["Formation energy by the RPA: −0.64 ± 0.03 eV per atom, from α-Ga (space group Cmce) and N₂ molecules, whose energies were found beforehand. Solid Ga is as r²SCAN+rVV10 relaxed it.", "r²SCAN itself gives a formation energy of −0.653 eV per atom.", "Cohesive energy by the RPA: 4.38 ± 0.06 eV per atom, from free atoms, without zero-point motion. For comparison, it gives 2.72 for α-Ga and 4.77 for N₂ molecules, in eV per atom.", "r²SCAN itself gives a cohesive energy of 4.47 eV per atom."], "on_the_method": {"uncertainty_of_the_calculation": {"formation energy": "0.03 eV per atom", "cohesive energy": "0.06 eV per atom"}}}, "run_times": {"this_calculation": ["Choice of k-meshes: 1 s on 4 vCPUs (Intel Xeon).", "VASP, r²SCAN ground state, 5 runs (4 atoms): from 14 s (3×3×3 k-mesh) to 31 s (864 k-points) on 16 vCPUs (Intel Xeon), summing to 1.7 min.", "VASP, RPA@r²SCAN total energy with its ground state (4 atoms, 32 k-points, 540 eV cutoff, all bands, 360 eV response cutoff): 4.3 min on 16 vCPUs (AMD EPYC).", "VASP, EXX@r²SCAN energy with its ground state, 2 runs (4 atoms, 18 k-points): 11 to 16 s each on 16 vCPUs (AMD EPYC).", "VASP, RPA@r²SCAN total energy at reduced cutoffs with its ground state, 2 runs (4 atoms, 400 eV cutoff, bands to 220 eV, 150 eV response cutoff): 36 s (32 k-points) and 1.8 min (4×4×4 k-mesh) on 16 vCPUs (AMD EPYC).", "Together these used 2.3 vCPU-hours."]}}